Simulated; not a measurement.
{"formula": "V6AuGa", "space_group": "Pm-3", "property": "orbital make-up of the electronic states", "method": {"name": "r²SCAN, with Löwdin's projections of the states", "program": "our DFT code", "known_error": "In our tests on 61 crystals, our DFT code and VASP agreed within 0.05 eV on a centre and 1 point on a share nine times in ten, but another choice of orbitals often changes a share by 10 to 60% of itself, and typically moves a centre by 0.1 eV, or by 0.3 for an early metal's d and 0.7 for a metal's p."}, "notes": ["Our DFT code projects the states on free atoms' orbitals, made orthogonal by Löwdin's method, and our own script averages over energy, so counts and shares are approximate.", "A shell's centre is the mean energy of the middle 80% of its filled states, over all its element's atoms, and its marks are the means around their 10% and 90% points. Its count includes its share of the bonds, so a formally empty shell has one too.", "Energies are from the Fermi level, and states are counted down to −12 eV, or −17 for V 3d, Ga 4s and Ga 4p. A shell may have gaps between its marks, so its centre is a mean and needn't be a level. Weight in a distant band can pull a mark far out, and the centre too.", "Densities of states are of both spins, and are converged to about 5%, except beside narrow peaks and in dips. Those at the Fermi level are averaged over about 0.1 eV, so beside a steep edge they take in its tail.", "The rest of the states lies in shells that aren't named, such as most elements' outer s, or in no orbital, as between the atoms. Most metals' empty p shells aren't projected on, so their neighbours' counts and shares take in part of that weight.", "These states are calculated without spin–orbit coupling, which would split Au 5d.", "The remaining notes are on the crystal's structure and ground state.", "r²SCAN can give a metal moments that are too large, or that the real one lacks, and can choose the wrong order."], "caution": "The crystal's structure or ground state is in some doubt; see the notes after the results.", "values": {"filled_shells": {"V 3d": {"electrons_per_atom": 4.0, "centre_eV": -1.5, "lower_mark_eV": -3.9, "upper_mark_eV": -0.3}, "Au 5d": {"electrons_per_atom": 9.4, "centre_eV": -6.02, "lower_mark_eV": -6.3, "upper_mark_eV": -4.8}, "Ga 4s": {"electrons_per_atom": 1.2, "centre_eV": -7.31, "lower_mark_eV": -8.4, "upper_mark_eV": -4.3}, "Ga 4p": {"electrons_per_atom": 2.8, "centre_eV": -2.93, "lower_mark_eV": -4.9, "upper_mark_eV": -1.1}}, "states_at_the_fermi_level_per_eV_per_atom": 1.13, "mean_states_per_eV_per_atom_in_ranges_from_the_fermi_level": {"−1.5 to 0 eV": 1.22, "−0.3 to 0 eV": 1.14, "0 to 0.3 eV": 0.98, "0 to 1.5 eV": 0.84}, "shares_at_the_fermi_level_percent": {"V 3d": 87, "Ga 4p": 3, "Au 5d": 3, "the rest": 8}, "states_at_the_fermi_level_per_eV_per_atom_of_its_element": {"V 3d": 1.31, "Au 5d": 0.24, "Ga 4s": 0.022, "Ga 4p": 0.24}}, "structure": {"cell": {"a": 4.845}, "sites": [["V", "6f", 0.2522, 0, 0.5], ["Au", "1a", 0, 0, 0], ["Ga", "1b", 0.5, 0.5, 0.5]], "relaxed_in": "r²SCAN", "starting_structure": "a calculated one from the Open Quantum Materials Database"}, "ground_state": {"method": "r²SCAN", "program": "our DFT code", "energy_above_hull_meV_per_atom": 16, "magnetic_order": "antiferromagnetic"}, "notes_on_the_results": {"notes": ["Within 1.5 eV of the Fermi level the density of states, per eV and atom and averaged over about 0.1 eV, is highest (1.80) at −1.20 eV. It stays above half of that from −2.18 to −0.73 eV, which reaches beyond those 1.5 eV. Within 1.5 eV of the Fermi level it is lowest (0.42) at +0.55 eV.", "The remaining notes are on the crystal's structure and ground state.", "In its magnetic order, a distortion strains the crystal by up to 1.1% and shifts atoms by up to 0.03 Å, which is averaged out in the structure that is given."]}, "run_times": {"this_property": ["Our DFT code, r²SCAN single point with density of states (8 atoms, 8×8×8 k-mesh, 14×14×14 k-mesh for the density of states, spin-polarised): 72 s on 16 vCPUs (AMD EPYC)."]}}